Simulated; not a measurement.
{"formula": "NbPt5Al", "space_group": "P4/mmm", "property": "optical response and colour of a metal", "method": {"name": "r²SCAN", "program": "dft", "known_error": "In our tests on 21 metals, its reflectance near 633 nm missed the measured one by 4 percentage points in the median, but by 19 to 28 in copper, TiN and AuAl₂, and in an earlier test by 38 in VN."}, "notes": ["The spectrum is that of independent particles, without local fields or spin–orbit coupling. The free electrons' damping isn't calculated, but taken as 0.1 eV. The transitions between bands are smeared by 0.1 eV, and their lifetimes, which would smooth peaks and dips, are left out.", "A reflectance is a flat surface's at normal incidence, and the colour is that of its mirror reflection in daylight. They and ε are means over polarisations. The film is free-standing and has that mean ε, and the sunlight is AM1.5G. The sphere is far smaller than the wavelength, and a value for a range is a mean over photon energy.", "The lowest plasmon is taken as the first energy at which ε₁ rises through zero with an ε₂ under 2, or under 5 if that zero is sharp. The strongest peak of energy loss can lie far higher. Over 8 eV ε₁ often grazes zero, so the plasmon can be many eV wide, and another zero could have counted. Its energy hasn't been tested against measurement."], "values": {"unscreened_plasma_energy_of_free_electrons_eV": 3.2, "least_unscreened_plasma_energy_over_polarisations_eV": 2.32, "polarisation_of_plasmon_and_onset": "across c", "lowest_plasmon_eV": 22.08, "interband_onset_eV": null, "reflectance_percent": {"450 nm": 66, "550 nm": 59, "633 nm": 59, "650 nm": 59}, "permittivity_at_633_nm": {"ε1": 15, "ε2": 35}, "interband_ε2": {"0.5 eV": 8.2, "0.75 eV": 11, "1 eV": 25, "1.25 eV": 31, "1.5 eV": 35, "2 eV": 33, "3 eV": 27, "5 eV": 7.9}, "colour_CIELAB": {"L*": 81, "a*": 0, "b*": -5, "C*": 5}, "sunlight_absorbed_by_an_opaque_piece_percent": 41, "daylight_through_a_10_nm_film_percent": 11, "width_of_hyperbolic_range_eV": 0.0, "absorption_of_a_small_sphere_in_water_um2_per_um3": {"400 to 700 nm": 6.8, "700 to 1350 nm": 2.2}, "mean_interband_ε2_from_800_to_2500_nm": 23}, "structure": {"cell": {"a": 3.999, "c": 6.935}, "sites": [["Nb", "1a", 0, 0, 0], ["Pt", "1c", 0.5, 0.5, 0], ["Pt", "4i", 0, 0.5, 0.2792], ["Al", "1d", 0.5, 0.5, 0.5]], "relaxed_in": "r²SCAN", "starting_structure": "a calculated one from the Alexandria database"}, "ground_state": {"method": "r²SCAN", "program": "dft", "energy_above_hull_meV_per_atom": 12, "magnetic_order": "none"}, "notes_on_the_results": {"notes": ["The free electrons' plasma energy is 3.20 eV (3.6 across c and 2.3 along c). The plasmon is given for light polarised across c, where the crystal conducts best. That polarisation's ε₁ first rises through zero at 0.49 eV, but with an ε₂ of 21 that is too damped to count as a plasmon. The lowest zero that is sharp, or has little loss, is the plasmon at 22.08 eV.", "Up to 8 eV, the mean ε₂ of the transitions between bands has a local peak of 43 at 2.4 eV. For light polarised across c, the ε₂ of the transitions between bands is already over 1 at 0.3 eV, the lowest energy that is looked at, so no onset is given. A clear window, in which it stays under 1 just above the plasmon, is looked for only where the plasmon lies under 5 eV.", "At 633 nm, depending on the polarisation, it reflects 57% across c and 61% along c, a contrast of 4 points.", "The absorption of a small sphere of it in water has no strong, clear peak between 0.5 and 5 eV, but rises to 69 μm² per μm³ by 5 eV. The sphere's plasmon needs ε₁ near −3.5 and a small ε₂.", "From 2.39 eV to 2.76 eV, ε₁ is negative for one polarisation and positive for another, and that is the widest of several such stretches. But to count as hyperbolic it has to be larger in size than ε₂ in both, and no such range is 0.05 eV wide. Within that stretch it comes nearest at 2.52 eV, where ε is 12 + 33i across c and −12 + 41i along c."]}, "run_times": {"this_property": ["r²SCAN single point with independent-particle optics (7 atoms, 512 k-points, 118 bands, k·p interpolation between the k-points): 92 s on 4 vCPUs (AMD EPYC)."]}}